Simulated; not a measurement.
{"formula": "TaPtAl", "space_group": "F-43m", "property": "surface energy and band edges", "of": {"face": "(1 0 0)", "terminations": ["Pt, with TaAl at 1.51 Å beneath it as cut", "TaAl, with Pt at 1.51 Å beneath it as cut"]}, "method": {"name": "r²SCAN on a slab, with HSE06 for the band edges that are marked so", "program": "dft", "known_error": "In our tests on ten faces, ionisation energies were on average 0.4 eV off in HSE06 and 0.8 in r²SCAN, and up to 1.1 and 1.7 too low (MgO), and seven faces' affinities 0.3 and 0.4 eV off on average, and up to 0.9 and 1.2; the surface energy is untested."}, "notes": ["The band edges given are the crystal's own.", "The surface stress is rough: in our test on one face of a metal, it went from 0.8 to 1.9 N/m with the mesh and the thickness.", "The cut breaks 11.0 Pt–Al (2.61 Å), 11.0 Ta–Al (3.02 Å) and 11.0 Ta–Pt (2.61 Å) bonds per nm², for the two new faces together.", "The slab's two sides differ, so its energy and stress are their means, and any pair of numbers is in the order of the terminations.", "The slab is bare and stoichiometric. A learned potential (PET-OMat) chose its cut and starting positions, from which r²SCAN relaxed it, with its middle held. A reconstruction may have been missed.", "The remaining notes are on the crystal's structure and ground state.", "In an intermetallic compound, boride, carbide or silicide of a transition metal, the gap in r²SCAN can be too wide as well as too narrow.", "With spin–orbit coupling a gap in r²SCAN is usually too narrow, so it needn't be nearer the real one than the gap without."], "caution": "Some of these results are doubtful; see the notes after them.", "structure": {"cell": {"a": 6.035}, "sites": [["Ta", "4a", 0, 0, 0], ["Pt", "4c", 0.25, 0.25, 0.25], ["Al", "4b", 0.5, 0.5, 0.5]], "relaxed_in": "r²SCAN", "starting_structure": "a calculated one from the Alexandria database", "slab": {"atoms": 42, "thickness_A": 21.1, "surface_cell": {"a": 6.03, "b": 6.03, "gamma": 90.0}}}, "values": {"mean_surface_energy_J_per_m2": 2.6, "ionisation_energy_eV": [5.37, 4.8], "electron_affinity_eV": [4.55, 3.97], "ionisation_energy_hse06_eV": [5.62, 4.86], "electron_affinity_hse06_eV": [4.42, 3.65], "work_function_eV": [4.73, 4.16], "mean_tensile_surface_stress_averaged_over_directions_N_per_m": 1.8, "outer_atoms_move_out_from_slab_middle_A": [{"Pt": -0.2}, {"Ta": -0.23, "Al": -0.05}]}, "ground_state": {"method": "r²SCAN", "program": "dft", "energy_above_hull_meV_per_atom": 26, "magnetic_order": "none"}, "notes_on_the_results": {"notes": ["Relaxing forms new Ta–Ta bonds of 2.73 Å, and doubles the face's cell.", "The slab has no gap, because its faces have states of their own or charge passes between them. Moments or a larger reconstruction could open a gap and lower the energy.", "HSE06 was run on a mesh that is coarse for a slab with no gap, so its band edges are less sure.", "The values leave out spin–orbit coupling, which takes the crystal's gap from 0.82 to 0.71 eV, and can move both band edges."]}, "run_times": {"this_property": ["The learned potential PET-OMat, first guess at the structure, which DFT may not use (3 atoms): 8 s on 4 vCPUs (Intel Xeon).", "The learned potential PET-OMat, screening and relaxations of candidate slabs, 4 runs (at most 128 atoms): from 28 s (1 face) to 99 s (7 faces) on 16 vCPUs (AMD EPYC), summing to 3.6 min.", "r²SCAN single point, 11 runs: from 5 s (3 atoms, 490 k-points) to 84 s (3 atoms, 3,627 k-points) on 4 vCPUs, summing to 4.9 min.", "r²SCAN single point, 12 runs: from 15 s (18 atoms, 169 k-points, cell with vacuum) to 2.6 min (36 atoms, 104 k-points, cell with vacuum) on 16 vCPUs, summing to 13 min.", "r²SCAN relaxation in a fixed cell, 6 runs (cell with vacuum): from 18 s (30 atoms, 16 k-points, 6 steps) to 34 s (30 atoms, 54 k-points, 4 steps) on 16 vCPUs, summing to 2.6 min.", "HSE06 single point with band energies (3 atoms, 7×7×7 k-mesh, bands at 3 k-points): 11 s on 16 vCPUs (AMD EPYC).", "r²SCAN single point with band energies (3 atoms, 7×7×7 k-mesh, bands at 1 k-point): 3 s on 4 vCPUs (AMD EPYC).", "HSE06 single point, 2 runs (cell with vacuum): 63 s (21 atoms, 20 k-points) and 1.9 min (30 atoms, 16 k-points) on 16 vCPUs (AMD EPYC).", "Together these used 6.2 vCPU-hours.", "These runs were for 5 cuts of its faces together."]}}